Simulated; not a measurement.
{"formula": "KYBeF6", "space_group": "P2_1/m", "property": "spin–orbit splittings at the band edges", "method": {"name": "r²SCAN with spin–orbit coupling", "program": "dft", "known_error": "In our tests on 11 semiconductors with no atom heavier than tellurium, r²SCAN's split-off energies were typically 5% under the measured ones (in Carrier and Wei, arXiv:cond-mat/0403409), while its gaps are usually too narrow, and its spin splittings have had only one test against measurement (Sakano et al., arXiv:1205.3005)."}, "notes": ["The bands, and so the gap, were made self-consistent with spin–orbit coupling, with no atom moved.", "The crystal has an inversion, which with time reversal keeps every level twofold, so no band's spins are split.", "Coordinates of k are in the reciprocal axes of the conventional cell.", "The remaining notes are on the crystal's structure and ground state.", "The gap of a halide in r²SCAN is typically 25 to 35% too narrow, by our tests."], "structure": {"cell": {"a": 6.309, "b": 5.821, "c": 6.959, "beta": 112.8}, "sites": [["K", "2e", 0.0693, 0.25, 0.2073], ["Y", "2e", 0.3862, 0.25, 0.8203], ["Be", "2e", 0.7661, 0.25, 0.535], ["F", "2e", 0.5486, 0.25, 0.5815], ["F", "2e", 0.9845, 0.25, 0.7409], ["F", "4f", 0.2279, 0.5365, 0.5962], ["F", "4f", 0.319, 0.5019, 0.038]], "relaxed_in": "r²SCAN", "starting_structure": "a calculated one from the Materials Project"}, "values": {"r²SCAN_gap_without_the_coupling_eV": 8.4, "r²SCAN_gap_with_the_coupling_eV": 8.4, "valence_top_at": "zone-boundary point k = (0.5, 0, −0.5)", "conduction_bottom_at": "Γ", "valence_spin_splitting_meV": 0, "valence_spin_splitting_coefficient_α_eV_Å": 0, "conduction_spin_splitting_meV": 0, "conduction_spin_splitting_coefficient_α_eV_Å": 0}, "ground_state": {"method": "r²SCAN", "program": "dft", "energy_above_hull_meV_per_atom": 0, "magnetic_order": "none"}, "notes_on_the_results": {"notes": ["Without the coupling, neither edge is a threefold level that lies clear of the other bands, so no split-off energy is given."]}, "run_times": {"this_property": ["r²SCAN+SOC single point with band energies (18 atoms, 36 k-points, with a search for the band edges over many further k-points): 16 s on 16 vCPUs (Intel Xeon)."]}}